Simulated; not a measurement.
{"formula": "PbTaSe2", "space_group": "P-6m2", "property": "relaxed structure and ground state", "method": {"name": "BEEF-vdW", "program": "VASP 6.6.1", "in_general": "The crystal is relaxed with density functional theory in VASP, a plane-wave PAW code, using BEEF-vdW, a nonlocal van der Waals functional that was trained on molecules, solids and surfaces, with spin. DFT starts from a learned potential's guess (PET-MAD or PET-OMat) where that lies near the starting structure, and from the starting structure too where the guess goes far. A few collinear magnetic orders are tried wherever a moment survives, and the relaxation keeps the starting symmetry unless such an order lowers it. All this is at 0 K, for perfectly ordered crystals, without zero-point energy, spin–orbit coupling or a Hubbard U. VASP gives the energies, forces and stresses, and our own optimiser moves the atoms and the cell, with the stress corrected for the finite cutoff."}, "values": {"volume_Å3_per_atom": 25.34, "density_g_per_cm3": 8.95, "formation_energy_eV_per_atom": -0.623, "band_gap_eV": 0.0, "magnetic_order": "none"}, "structure": {"cell": {"a": 3.497, "c": 9.569}, "sites": [["Pb", "1a", 0, 0, 0], ["Ta", "1d", "1/3", "2/3", 0.5], ["Se", "2g", 0, 0, 0.3262]], "relaxed_in": "BEEF-vdW", "starting_structure": "a measured one from the Crystallography Open Database", "before_relaxation": {"space_group": "P-6m2", "cell": {"a": 3.44, "c": 9.35}, "sites": [["Pb", "1a", 0, 0, 0], ["Ta", "1d", "1/3", "2/3", 0.5], ["Se", "2g", 0, 0, 0.31]]}}, "measured": ["Measured at an unlisted temperature: a = 3.440 Å and c = 9.350 Å (Physica B and C (Netherland) 99, 121, 1980; COD 1537921). The relaxed volume is 5.8% larger. In the measured cell, the relaxed fractional coordinates put every atom within 0.16 Å of its measured place. One Pb atom's 2 nearest Se in the measured crystal lie at a mean of 2.90 Å, and in the relaxed one the same atoms lie at a mean of 3.12 Å. Either the calculation or the measurement may be at fault, since published coordinates are often much less sure than the cell."], "notes_on_the_results": {"notes": ["Relaxed PbTaSe₂: space group P-6m2, 4 atoms in the primitive cell, 25.34 Å³ per atom, 8.95 g/cm³", "Neighbours: Pb has 2 Se at 3.12 Å (180° apart) and 6 Pb at 3.50 Å. Ta has 6 Se at 2.62 Å and 6 Ta at 3.50 Å [TaSe₆ trigonal prism]. Se has 3 Ta at 2.62 Å and 1 Pb at 3.12 Å.", "DFT ends in this structure both from the starting structure and from a learned potential's guess.", "Formation energy: −0.623 eV per atom, from fcc Pb (space group Fm-3m), bcc Ta (space group Im-3m) and trigonal Se (space group P3_121).", "Magnetism: no moments. No lower state came from starting with parallel spins. The relaxation ended with a net 0.06 μB in its cell of 4 atoms, which counts as only a trace, so the final run had no spin.", "Band gap (BEEF-vdW): none, so it is a metal. The density of states at the Fermi level, averaged over about 0.1 eV, is 0.50 per eV per atom."]}, "run_times": {"this_calculation": ["VASP, BEEF-vdW single point, 4 runs (4 atoms, light settings): from 25 s (50 k-points, spin-polarised) to 99 s (324 k-points, spin-polarised) on 16 vCPUs, summing to 3.0 min.", "The learned potential PET-OMat, finite-difference Hessian to precondition DFT's relaxation, 4 runs (4 atoms): 7 to 9 s each on 4 vCPUs (Intel Xeon), summing to 30 s.", "VASP, BEEF-vdW relaxation, 4 runs (4 atoms): from 82 s (147 k-points, 5 steps) to 3.6 min (1,350 k-points, 3 steps) on 16 vCPUs, summing to 11 min.", "VASP, BEEF-vdW single point with band energies (4 atoms, 484 k-points, bands at 120 k-points): 68 s on 16 vCPUs (AMD EPYC).", "Together these used 4.0 vCPU-hours."]}}